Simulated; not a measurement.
{"reaction": "Ir(allyl)(chd) → Ir(chd) + allyl", "what": "Loss of allyl from (allyl)(1,3-cyclohexadiene)iridium as a radical, in the gas", "ligands": {"allyl": "allyl", "chd": "1,3-cyclohexadiene"}, "about": "Each species is calculated as one uncharged molecule in vacuum, in its lowest form found, whatever its form in a real solid, liquid or vapour. Molecules are chosen to fill series, and some have never been made.", "series": ["Loss of X from Ir(chd)X as a radical, in the gas"], "method": {"program": "The DFT code, in Gaussian basis sets, with all electrons and scalar relativity (X2C).", "structures": "Shapes, conformers and spins were searched with the learned potential OrbMol-v2. The lowest few of each spin were then relaxed in PBE0-D3(BJ), which also gave the harmonic vibrations. That used x2c-TZVPPall on C and H, and the energies' basis on other atoms.", "energies": "Single points on those structures, each with a search for lower electronic states, in x2c-TZVPPall (quadruple zeta from K on) with added diffuse functions, and with no counterpoise correction. Open shells are unrestricted, and so is a singlet where that lowers it. Each species has the spin that is lowest in ωB97M-V, which is the main method. ωB97M(2) is a double hybrid. Its second-order term can fail badly for a partly filled d shell, above all in the first row.", "CCSD(T)": "On restricted Hartree–Fock orbitals, in x2c-TZVPPall, plus MP2's change on going to x2c-QZVPPall with added diffuse functions. Hf to Hg instead have cc-pwCVTZ-PP and cc-pwCVQZ-PP, with core potentials. The valence is correlated, with any shells just under it, and the rest is frozen. It isn't extrapolated to a complete basis. Where CCSD(T)'s reference wasn't Hartree–Fock's lowest determinant, both runs of MP2 kept that reference, by maximum overlap. ", "thermal_terms": "An ideal gas at 1 bar, of rigid rotors with PBE0-D3(BJ)'s unscaled harmonic vibrations. The entropy of modes under about 100 cm⁻¹ is damped by Grimme's formula. Only one conformer counts, so entropies and free energies of floppy molecules are rough. All the methods share these terms, and the spin–orbit shift.", "charges_and_bond_orders": "Intrinsic charges and spin populations come from the DFT code's own form of intrinsic atomic orbitals, and bond orders are Wiberg–Mayer indices in similar orbitals.", "spin_orbit_coupling": "Its shift is that of self-consistent two-component PBE0, in a triple-zeta basis with spin–orbit core potentials on heavy atoms. A light degenerate radical has its first-order lowering instead, and a free F, Cl or Br atom has its hydride's shift plus that lowering (an atom's from the DFT code's built-in PBE atom)."}, "check_against_measurements": "This reaction counts as unchecked, as the check had too few cases like it. On 30 measured transition metals' bond enthalpies (nearly all to F, Cl or methyl, and none of them to Zr or Hf), ωB97M-V is off by a mean of 18 kJ/mol (4.8%), and passes the marks that were set beforehand.", "check_of_the_search": "Of 139 random reactions that were searched again, with 2.5 times the effort and other random starts, 0 of 263 species and 2 of 32 saddles came out over 4 kJ/mol lower. The largest fall in a barrier was 41 kJ/mol (13%). The reaction enthalpies moved by a mean of 0.1 kJ/mol (0.04%). That leaves out 1 whose repeat hadn't ended.", "doubts": ["Some of these results are doubtful; see the notes after them."], "products_less_reactants": {"enthalpy_at_298_K_kJ_per_mol": {"ωB97M-V": 406.7, "PBE0-D3(BJ)": 397.0, "r²SCAN-D4": 378.2, "ωB97M(2)": 423.8, "CCSD(T)": 398.3}, "agreement": "The 5 values agree on its sign. They span 46 kJ/mol, or 11% of ωB97M-V's.", "its_parts_kJ_per_mol": {"ωB97M-V electronic energy": 426.3, "spin–orbit shift": -9.3, "PBE0-D3(BJ) zero-point energy": -12.7, "heating to 298 K": 2.4}, "PBE0-D3(BJ)_entropy_at_298_K_J_per_mol_K": 193, "ωB97M-V_Gibbs_energy_at_1_bar_kJ_per_mol": {"298 K": 349, "500 K": 309, "700 K": 268}, "D3(BJ)_dispersion's_part_of_PBE0's_value_kJ_per_mol": 15.8}, "the_broken_bond_in_PBE0-D3(BJ)": {"ligand": "allyl", "binds": "by 3 of its 3 possible donor atoms", "distances_Å": {"Ir–C": [2.14, 2.14, 2.175]}, "sum_of_those_bonds'_orders": 1.24, "ligand's_intrinsic_charge_e": -0.33, "ligand's_Bader_charge_e": -0.26, "electronic_energy_to_part_the_unrelaxed_fragments_kJ_per_mol": 487, "their_relaxation_afterwards_kJ_per_mol": {"the rest": -23, "the ligand": -47}}, "ceilings_on_the_rate": {"method": "A rough ceiling, as no path was searched: the equilibrium constant, times the rate at which the two products would rejoin if every collision of hard spheres 5 Å across did so, and at most kT/h. A barrier to rejoining, a change of spin or the need to line up makes the real rate lower, perhaps by powers of ten. It's the forward rate alone, in the high-pressure limit, so a small molecule at a reactor's pressure can be far slower, and a surface far faster. The rates aren't checked against measurements, and an error of 10 kJ/mol changes one 8-fold at 300 °C. The methods share their entropies, whose error can be tenfold too, and isn't in the spread.", "200 °C": {"log10_of_the_rate_per_s": {"ωB97M-V": -24.9, "PBE0-D3(BJ)": -23.8, "r²SCAN-D4": -21.7, "ωB97M(2)": -26.7, "CCSD(T)": -23.9}, "spread_across_methods_in_powers_of_ten": 5.0, "in_ωB97M-V": {"set_by": "the products' parting", "ΔH_kJ_per_mol": 406, "log10_of_the_prefactor_of_exp(−ΔH/RT)_per_s": 19.9}}, "300 °C": {"log10_of_the_rate_per_s": {"ωB97M-V": -17.0, "PBE0-D3(BJ)": -16.1, "r²SCAN-D4": -14.4, "ωB97M(2)": -18.6, "CCSD(T)": -16.3}, "spread_across_methods_in_powers_of_ten": 4.1, "in_ωB97M-V": {"set_by": "the products' parting", "ΔH_kJ_per_mol": 405, "log10_of_the_prefactor_of_exp(−ΔH/RT)_per_s": 19.8}}, "400 °C": {"log10_of_the_rate_per_s": {"ωB97M-V": -11.5, "PBE0-D3(BJ)": -10.8, "r²SCAN-D4": -9.3, "ωB97M(2)": -12.8, "CCSD(T)": -10.9}, "spread_across_methods_in_powers_of_ten": 3.5, "in_ωB97M-V": {"set_by": "the products' parting", "ΔH_kJ_per_mol": 403, "log10_of_the_prefactor_of_exp(−ΔH/RT)_per_s": 19.8}}}, "species": [{"species": "Ir(allyl)(chd)", "name": "(allyl)(1,3-cyclohexadiene)iridium", "formula": "C9H13Ir", "spin": "singlet", "spins_tried": ["singlet", "triplet"], "starts_relaxed": {"by the learned potential": 54, "by DFT, until clearly higher": 4}, "in_PBE0-D3(BJ)": {"bonds_to_the_centre": [{"ligand": "allyl", "count": 1, "binds": "by 3 of its 3 possible donor atoms", "distances_Å": {"Ir–C": [2.14, 2.14, 2.175]}, "sum_of_those_bonds'_orders": 1.24, "ligand's_intrinsic_charge_e": -0.33}, {"ligand": "chd", "count": 1, "binds": "by 4 of its 4 possible donor atoms", "distances_Å": {"Ir–C": [2.102, 2.105, 2.14, 2.165]}, "sum_of_those_bonds'_orders": 1.89, "ligand's_intrinsic_charge_e": -0.23}], "angles_degrees": {"allyl–Ir–chd": [166]}, "centre's_charge_e": {"intrinsic": 0.55, "Bader": 0.43}, "dipole_moment_D": 0.39, "highest_filled_level_eV": -5.75, "orbital_gap_eV": 4.4, "zero_point_energy_kJ_per_mol": 512.3, "entropy_at_298_K_J_per_mol_K": 414, "strongest_harmonic_infrared_bands_[cm⁻¹,km/mol]": [[515, 26], [3033, 83], [3094, 28], [3163, 40], [3214, 39]], "atoms_Å": "Ir 0.000 0.000 0.000; C 1.164 -1.758 -0.365; C -0.154 -2.015 -0.804; C -1.221 -1.756 0.085; H 1.425 -1.999 0.667; H 1.983 -1.804 -1.071; H -0.354 -2.120 -1.866; H -2.239 -1.796 -0.282; H -1.098 -2.007 1.139; C -1.058 2.033 -1.883; C 0.464 2.065 -2.088; C 1.196 1.587 -0.860; C 0.755 1.915 0.440; C -0.675 1.886 0.636; C -1.419 1.518 -0.512; H -1.488 3.033 -2.011; H -1.533 1.399 -2.633; H 0.750 1.438 -2.935; H 0.800 3.080 -2.331; H 2.261 1.419 -0.985; H 1.433 2.034 1.276; H -1.115 2.003 1.618; H -2.472 1.303 -0.358"}}, {"species": "Ir(chd)", "name": "(1,3-cyclohexadiene)iridium", "formula": "C6H8Ir", "spin": "doublet", "⟨S²⟩_in_ωB97M-V": 0.764, "spins_tried": ["doublet", "quartet"], "starts_relaxed": {"by the learned potential": 46, "by DFT, until clearly higher": 3}, "in_PBE0-D3(BJ)": {"bonds_to_the_centre": [{"ligand": "chd", "count": 1, "binds": "by 4 of its 4 possible donor atoms", "distances_Å": {"Ir–C": [2.036, 2.036, 2.157, 2.157]}, "sum_of_those_bonds'_orders": 2.56, "ligand's_intrinsic_charge_e": -0.12}], "centre's_charge_e": {"intrinsic": 0.12, "Bader": 0.04}, "centre's_intrinsic_spin_population": 0.87, "dipole_moment_D": 2.04, "highest_filled_level_eV": -4.44, "orbital_gap_eV": 2.54, "zero_point_energy_kJ_per_mol": 325.8, "entropy_at_298_K_J_per_mol_K": 349, "strongest_harmonic_infrared_bands_[cm⁻¹,km/mol]": [[352, 32], [616, 40], [1026, 27], [3028, 24], [3041, 70]], "atoms_Å": "Ir 0.000 0.000 0.000; C 2.596 -0.512 1.221; C 2.865 -0.442 -0.287; C 1.762 0.346 -0.959; C 1.367 1.622 -0.391; C 1.120 1.557 0.987; C 1.315 0.229 1.538; H 3.420 -0.084 1.802; H 2.488 -1.549 1.542; H 3.833 0.022 -0.507; H 2.889 -1.445 -0.718; H 1.746 0.285 -2.046; H 1.106 2.493 -0.979; H 0.655 2.374 1.524; H 0.925 0.068 2.541"}}, {"species": "allyl", "name": "allyl radical", "formula": "C3H5", "smiles": "[CH2]C=C", "spin": "doublet", "⟨S²⟩_in_ωB97M-V": 0.783}], "notes_on_the_results": {"doubts": ["The DFT code warned of allyl in CCSD(T) (reference not lowest), so that method's value is less sure."]}, "run_times": ["search over shapes, conformers and spins, with the learned potential OrbMol-v2, 3 runs (8 to 23 atoms): 24 to 229 s each on 4 vCPUs (AMD EPYC).", "PBE0-D3(BJ) relaxations and vibrations, in the DFT code (23 atoms): 463 s on 16 vCPUs (AMD EPYC).", "single points in four functionals, with PBE0's charges and bond orders, in the DFT code (23 atoms): 221 s on 16 vCPUs (AMD EPYC).", "PBE0-D3(BJ) relaxations and vibrations, in the DFT code (15 atoms): 421 s on 8 vCPUs (AMD EPYC).", "single points in four functionals, with PBE0's charges and bond orders, in the DFT code (15 atoms): 264 s on 8 vCPUs (AMD EPYC).", "PBE0-D3(BJ) relaxations and vibrations, in the DFT code (8 atoms): 36 s on 4 vCPUs (AMD EPYC).", "single points in four functionals, with PBE0's charges and bond orders, in the DFT code (8 atoms): 14 s on 4 vCPUs (AMD EPYC).", "PBE0 single points without and with spin–orbit coupling, in the DFT code, 2 runs (15 to 23 atoms): 21 to 80 s each on 8 vCPUs (AMD EPYC).", "CCSD(T) in a triple-zeta basis, and MP2 in a quadruple-zeta one, in the DFT code (23 atoms): 39 s on one H200.", "CCSD(T) in a triple-zeta basis, and MP2 in a quadruple-zeta one, in the DFT code, in which at least one calculation stopped for want of memory (15 atoms): 283 s on 16 vCPUs (AMD EPYC).", "CCSD(T) in a triple-zeta basis, and MP2 in a quadruple-zeta one, in the DFT code (15 atoms): 875 s on 32 vCPUs (AMD EPYC).", "PBE0 single points without and with spin–orbit coupling, in the DFT code (8 atoms): 6 s on 4 vCPUs (AMD EPYC).", "CCSD(T) in a triple-zeta basis, and MP2 in a quadruple-zeta one, in the DFT code, 2 runs (8 atoms): 27 to 34 s each on 8 vCPUs (AMD EPYC).", "PBE0-D3(BJ) single points of the two unrelaxed fragments, in the DFT code (15 atoms): 20 s on 8 vCPUs (AMD EPYC)."]}